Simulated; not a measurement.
{"conductor": "Rh (fcc)", "boundary": "Σ99 (557)[1-10] symmetric tilt boundary", "disorientation_deg": 62.6, "series": ["The resistance of grain boundaries in Rh (fcc): symmetric tilt about [1-10]", "The resistance of the Σ99 (557)[1-10] symmetric tilt boundary in cubic conductors"], "method": "Landauer transmission at zero bias between two semi-infinite perfect crystals, from plane-wave PAW DFT in our DFT code, in r²SCAN, PBEsol and LAK (the meta-GGA of Lebeda, Aschebrock and Kümmel), all on one structure. The junction's potential comes from a slab of 140 atoms, with about 15 Å or more of each crystal, k-points that span 38 Å or more, a Gaussian smearing of 0.1 eV and no search for lower electronic states. The program then solved that slab again with Fermi–Dirac occupations at 300 K, on k-points that it chose for an error of 1% in the resistance (253 inequivalent ones in r²SCAN, where the table of runs counts the first run's). Each crystal's potential comes from a bulk run of its own. The plane waves fade out smoothly around 450 eV in r²SCAN, 360 eV in PBEsol and 570 eV in LAK. The conductance per area, G, is averaged over the electrons' energies at 300 K, with the atoms at rest, and is summed over 420 inequivalent k-points in r²SCAN, which the program refined. With G₁ and G₂ the perfect crystals' ballistic conductances, the specific resistance is 1/G − (1/G₁ + 1/G₂)/2, a formula that takes the arriving electrons' directions to be randomised. 1 fΩ m² is 10⁻¹⁵ Ω m².", "structure_found_by": "The clean boundary is flat, ordered and at 0 K. 6,831 trials on interatomic potentials, ranked by the learned potential PET-MAD, proposed its forms. r²SCAN relaxed the best in a periodic bicrystal, whose boundaries are about 12 Å apart, and this is the lowest that ended soundly, or the simplest that ties with it. It was then set between two perfect crystals at r²SCAN's lattice, which were held at the offset of that bicrystal's grains, and r²SCAN relaxed the 24 Å between them again, in a slab with about 7 Å or more of each.", "tests": "On 15 ordered grain boundaries in 11 conductors, 25 Å of each crystal in the slab changed the resistance by at most 0.5%. Relaxing a region about 10 Å thicker around each of those boundaries changed its resistance by at most 2%. As a second code, SIESTA with TBtrans repeated 200 of our smaller ordered boundaries in PBEsol, on the same structures and by the same formula. Of those, 95 had a guest, and 183 were drawn at random. It gave no result on 2 more. Our DFT code's whole resistance differed from SIESTA's by a median 1.3%, and by at most 20%.", "lab_check": "This method missed its lab check. As a share of what measured polycrystals show for each boundary crossed, which is itself uncertain by up to twofold, the median resistance of clean coincidence boundaries was about 90% in Al, 20% in Cu and 20% in Ni. Against less certain measurements it was about 50% in Au and 80% in Mo. Aluminium's coherent twin resisted 9 times as much as in its one measurement, in each of two programs. Earlier studies by this method missed too, as real boundaries in bulk metals resisted more than the calculated ones.", "doubts": ["Some of these results are doubtful; see the notes after them."], "results": {"r²SCAN": {"specific_resistance_fOhm_m2": 0.332, "conductance_per_fOhm_m2": 1.283, "perfect_crystal's_ballistic_conductance_per_fOhm_m2": 2.24, "percent_of_channels_reflected": 42.6, "program's_estimate_of_the_k_sum's_error_in_the_conductance_percent": 0.9}, "PBEsol": {"specific_resistance_fOhm_m2": 0.342, "conductance_per_fOhm_m2": 1.264, "perfect_crystal's_ballistic_conductance_per_fOhm_m2": 2.23, "percent_of_channels_reflected": 43.2, "program's_estimate_of_the_k_sum's_error_in_the_conductance_percent": 0.9}, "LAK": {"specific_resistance_fOhm_m2": 0.32, "conductance_per_fOhm_m2": 1.311, "perfect_crystal's_ballistic_conductance_per_fOhm_m2": 2.26, "percent_of_channels_reflected": 42.0, "program's_estimate_of_the_k_sum's_error_in_the_conductance_percent": 0.9}}, "range_across_methods_as_percent_of_their_mean": 6.5, "resistivity_that_one_such_boundary_across_a_line_every_10_nm_would_add_uOhm_cm": {"r²SCAN": 3.32, "PBEsol": 3.42, "LAK": 3.2}, "copper_calculated_likewise": {"boundary": "Σ99 (557)[1-10] symmetric tilt boundary", "specific_resistance_fOhm_m2": {"r²SCAN": 0.116, "PBEsol": 0.116, "LAK": 0.119}, "this_boundary's_over_that": {"r²SCAN": 2.9, "PBEsol": 2.9, "LAK": 2.7}}, "the_boundary": {"about": "In r²SCAN, for the clean boundary in the periodic bicrystal. A bond joins atoms within 3.24 Å. An atom is disturbed if its neighbours lie, as a root mean square, over a tenth of the shortest bond from their places in either grain.", "lattice_constants_A": [3.801, 3.801, 3.801], "energy_J_m2": 1.218, "excess_volume_A3_per_A2": 0.19, "repeat's_area_A2": 35.9, "the_boundary's_plane_is": "no mirror or glide plane", "disturbed_atoms_per_nm2": 33.4, "net_bonds_missing_per_nm2": 11.1, "shortest_distances_A": {"bicrystal": {"Rh–Rh": 2.53}, "bulk": {"Rh–Rh": 2.69}}}, "its_electrons": {"method": "r²SCAN", "percent_reflected_at_0.15_eV_below_the_Fermi_level_at_it_and_0.15_eV_above": [43, 43, 43], "least_and_most_Bader_charge_e": {"between_the_crystals": {"Rh": [-0.03, 0.02]}, "in_the_lower_crystal": {"Rh": 0.0}}}, "structure": {"repeat_in_the_plane_A": [[2.6874, 0.0, 0.0], [1.3437, 13.3699, 0.0]], "lower_crystal": {"fills_the_heights_below_A": -0.319, "vectors_A": [[-2.6874, 0.0, 0.0], [-1.3437, -13.3699, 0.0], [-1.3437, -2.2958, 0.382]], "atoms_A": [["Rh", 1.344, 9.45, 5.984]]}, "atoms_between_A": [["Rh", 2.687, 6.071, -0.12], ["Rh", 1.344, 3.776, 0.261], ["Rh", 2.687, 1.483, 0.652], ["Rh", 2.687, 12.561, 1.016], ["Rh", 1.344, 10.262, 1.393], ["Rh", 2.687, 7.964, 1.783], ["Rh", 1.344, 5.664, 2.164], ["Rh", 2.687, 3.361, 2.559], ["Rh", 1.344, 1.07, 2.954], ["Rh", 1.344, 12.153, 3.301], ["Rh", 2.687, 9.858, 3.674], ["Rh", 1.344, 7.557, 4.078], ["Rh", 2.687, 5.257, 4.444], ["Rh", 1.344, 2.953, 4.868], ["Rh", 2.687, 0.671, 5.269], ["Rh", 2.687, 11.759, 5.581], ["Rh", 1.344, 9.457, 5.948], ["Rh", 2.687, 7.139, 6.361], ["Rh", 1.344, 4.856, 6.721], ["Rh", 2.687, 2.556, 7.178], ["Rh", 1.344, 0.27, 7.587], ["Rh", 1.344, 11.358, 7.842], ["Rh", 2.687, 9.054, 8.191], ["Rh", 1.344, 6.726, 8.666], ["Rh", 2.687, 4.455, 8.99], ["Rh", 1.344, 2.171, 9.544], ["Rh", 1.344, 13.341, 9.968], ["Rh", 2.687, 11.026, 10.073], ["Rh", 1.344, 8.6, 10.397], ["Rh", 2.687, 6.433, 11.135], ["Rh", 1.344, 4.142, 11.192], ["Rh", 1.344, 0.935, 12.211], ["Rh", 2.687, 9.699, 12.233], ["Rh", 1.344, 11.973, 12.263], ["Rh", 2.687, 3.08, 13.097], ["Rh", 1.344, 5.495, 13.396], ["Rh", 2.687, 7.703, 13.805], ["Rh", 1.344, 10.014, 14.37], ["Rh", 2.687, 12.333, 14.555], ["Rh", 2.687, 1.214, 14.851], ["Rh", 1.344, 3.522, 15.341], ["Rh", 2.687, 5.8, 15.726], ["Rh", 1.344, 8.094, 16.132], ["Rh", 2.687, 10.438, 16.573], ["Rh", 1.344, 12.717, 16.856], ["Rh", 1.344, 1.622, 17.196], ["Rh", 2.687, 3.915, 17.63], ["Rh", 1.344, 6.21, 18.015], ["Rh", 2.687, 8.514, 18.398], ["Rh", 1.344, 10.819, 18.83], ["Rh", 2.687, 13.11, 19.153], ["Rh", 2.687, 2.025, 19.509], ["Rh", 1.344, 4.319, 19.925], ["Rh", 2.687, 6.615, 20.305], ["Rh", 1.344, 8.91, 20.698], ["Rh", 2.687, 11.218, 21.092], ["Rh", 2.687, 0.144, 21.45], ["Rh", 1.344, 2.432, 21.821], ["Rh", 2.687, 4.727, 22.216], ["Rh", 1.344, 7.028, 22.596], ["Rh", 2.687, 9.325, 22.985], ["Rh", 1.344, 11.619, 23.366]], "upper_crystal": {"fills_the_heights_above_A": 23.555, "vectors_A": [[2.6874, 0.0, 0.0], [1.3437, 13.3699, 0.0], [1.3437, 2.2958, 0.382]], "atoms_A": [["Rh", 2.687, 3.92, 17.635]]}}, "notes_on_the_results": {"doubts": ["In the transmission's longer slab r²SCAN leaves a force of 0.10 eV/Å on a relaxed atom."]}, "run_times": ["r²SCAN relaxation between two leads, in our DFT code (98 atoms): 18 s on one H200.", "r²SCAN transmission in our DFT code (140 atoms): 670 s on one H200.", "PBEsol transmission in our DFT code (140 atoms): 528 s on one H200.", "LAK transmission in our DFT code (140 atoms): 2,315 s on one H200."]}